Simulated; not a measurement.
{"material": "amorphous SiO₂/largely crystalline HfO₂ with an oxide layer of 50% Ba and 50% Nb", "family": "dipole layers between amorphous silica and largely crystalline hafnia", "design": {"dopant": "Ba", "codopant": "Nb", "share": 50}, "added_cations_1e14_per_cm2": {"Ba": 3.63, "Nb": 3.63}, "method": "Learned potentials made this structure. NEP89 quenched the two films, and PET-MAD relaxed them, and then, with every mass set to 25 u, melted the middle of the stack at 5000 K, held it at 3200 K for 4.5 ps, cooled it to 1400 K in 9 ps and then to 100 K, and relaxed it. r²SCAN at 500 eV (PAW, Γ point, dipole correction) then relaxed it for up to 12 steps, towards 0.12 eV/Å. Atoms tagged 0 stayed where the potentials put them, and those tagged 2 moved as one body. The undoped stacks' and crystalline oxides' values were calculated beforehand in the DFT code, with the same PAW files. A threshold shift is the vacuum step of a blank, which is the same stack with a layer of HfO₂, less this stack's.", "check_against_measurements": "This method missed its check: for six elements, differences between mean shifts were 0.32 V off, where 0.25 was allowed and predicting no change gives 0.44. That supports a large change's direction, and not its size. The other quantities are unchecked. No measured shift was compared for Ba. No measured shift was compared for Nb.", "limits": "There is no silicon channel, gate metal or fixed charge, and the layer was put at the interface by hand. The potentials have no explicit long-range electrostatics. PET-MAD's energies favour large dipoles more than r²SCAN's do, so it probably exaggerates differences between layers. The slab's free faces can set its gap. The melt's height is fixed by an assumed volume for each oxide, which the added thickness mostly repeats.", "note": "This is one small glass. Its step scatters from glass to glass by 0.6 to 1.2 V, depending on the layer, so only the mean of many is a prediction. A state's shares are as the DFT code divides it among the atoms, and another division would give other shares.", "zero_of_the_shifts": "The blank only adds HfO₂ to HfO₂, which should shift nothing, yet its vacuum step lies 0.26 ± 0.05 V from that of the stack with no layer, for an unknown cause. So the zero of these shifts is unsure by about that much, and those from the blank were mostly more negative than the measured ones.", "threshold_shift_of_all_cells_V": {"mean": -0.804, "standard_error": 0.074, "cells": 128, "mean_from_the_stack_with_no_layer": -0.539}, "r2SCAN": {"vacuum_step_hafnia_less_silica_eV": 0.018, "slab_gap_eV": 3.286, "highest_filled_state_shares": {"Si": 0.0, "O": 0.95, "Hf": 0.05, "Ba": 0.0, "Nb": 0.0}, "lowest_empty_state_shares": {"Si": 0.01, "O": 0.33, "Hf": 0.01, "Ba": 0.01, "Nb": 0.64}, "threshold_shift_V": -1.285, "largest_force_left_eV_per_angstrom": 0.099, "dopants": {"Ba": {"effective_coordination_number": 4.98, "oxygen_bond_angstrom": 2.675, "share_of_its_oxygens_on_Si": 0.35, "share_of_its_oxygens_on_Hf": 0.35}, "Nb": {"effective_coordination_number": 4.09, "oxygen_bond_angstrom": 1.881, "share_of_its_oxygens_on_Si": 0.31, "share_of_its_oxygens_on_Hf": 0.31}}, "Si_O_Si_bridges": 44, "oxygens_on_one_Si": 8, "O_O_bonds": 0}, "structure_from_the_learned_potentials": {"cell_angstrom": [10.5, 10.5, 30.0], "elements": "Si O Si O O O O O O Si O O Si O O O Si O O O Si O O O Si O O O O O Si O Si Si Si Si Si Si O O O O O Si Si O O O Si O O Si O Si Si O O Si O Si O O O O Si O O O O O Si O O O O Hf O O O O Hf O O Hf O Hf Hf O O O O O Hf O Hf O Hf O Hf Hf Hf O Hf O Hf O Hf O Hf O O Hf O O Hf O Hf O O O O O O Hf Hf Hf Hf O O O O Hf O O O O O O O O O Hf O O Ba O O Ba O O Ba O O Nb O Nb Nb Nb O O O O O O O Ba", "tags": "1101011001111011100000001111101011110001110010010010100110011011100100011222211212221212111121121112121222112221121122111211122112222222111122121111111111111111111111", "positions_angstrom": [[8.876, 4.575, 13.286], [8.308, 4.828, 14.757], [9.562, 9.841, 6.65], [0.097, 8.513, 12.201], [8.583, 8.67, 6.042], [10.398, 4.021, 13.321], [1.294, 6.355, 11.295], [3.155, 3.699, 8.205], [9.185, 4.072, 5.945], [2.846, 5.935, 11.453], [1.997, 0.438, 10.024], [10.058, 0.715, 11.1], [8.084, 7.968, 9.73], [2.905, 9.26, 7.937], [3.722, 9.142, 10.487], [6.134, 3.387, 10.421], [2.475, 9.482, 9.5], [1.441, 1.63, 7.64], [7.373, 2.01, 6.124], [2.531, 6.176, 7.655], [7.741, 3.559, 6.576], [5.068, 5.57, 7.934], [2.299, 7.861, 5.714], [6.284, 1.317, 8.396], [0.986, 1.467, 10.777], [1.085, 2.819, 9.868], [9.555, 7.304, 9.977], [3.153, 4.793, 12.531], [7.654, 10.5, 12.505], [8.574, 0.166, 7.666], [6.626, 9.429, 13.198], [7.752, 3.458, 8.232], [3.746, 8.783, 12.063], [6.985, 2.494, 9.334], [6.457, 3.73, 12.02], [8.475, 0.329, 11.078], [7.122, 0.737, 7.139], [2.515, 6.272, 6.037], [0.587, 4.054, 7.66], [2.489, 9.318, 12.951], [8.048, 3.536, 12.325], [3.5, 5.601, 10.038], [2.121, 0.061, 5.736], [1.067, 1.28, 6.072], [7.275, 6.568, 12.12], [4.037, 5.784, 5.56], [10.129, 0.573, 5.737], [1.295, 8.454, 9.815], [3.575, 5.255, 8.489], [0.416, 9.106, 7.161], [6.173, 5.367, 12.332], [7.108, 8.424, 6.74], [7.07, 7.885, 13.04], [5.492, 5.781, 6.374], [1.964, 9.177, 6.611], [8.204, 9.483, 10.252], [5.082, 9.563, 12.615], [1.657, 3.068, 8.377], [7.347, 8.009, 8.3], [0.866, 9.179, 13.51], [7.075, 7.065, 10.606], [6.373, 9.893, 6.581], [3.798, 7.154, 12.151], [8.757, 6.008, 12.46], [0.383, 7.642, 10.858], [0.985, 2.749, 5.362], [1.237, 5.369, 5.489], [7.886, 1.614, 10.336], [6.233, 7.219, 6.108], [6.572, 4.59, 6.048], [0.334, 4.105, 6.06], [6.422, 9.572, 14.815], [4.609, 8.203, 17.019], [2.53, 8.071, 22.817], [0.767, 3.138, 24.632], [4.279, 6.957, 23.104], [6.024, 5.551, 22.618], [0.697, 1.426, 20.949], [4.348, 1.397, 20.959], [7.783, 0.331, 24.569], [6.045, 0.02, 20.481], [4.275, 3.142, 24.63], [0.773, 0.329, 24.575], [4.272, 1.706, 23.106], [9.649, 9.138, 18.812], [0.779, 6.955, 23.11], [9.536, 5.306, 20.465], [7.771, 3.14, 24.628], [7.772, 4.177, 20.856], [9.638, 6.645, 18.911], [9.416, 2.011, 15.004], [1.638, 5.056, 16.535], [9.521, 4.29, 24.205], [9.441, 1.356, 18.963], [6.034, 5.316, 20.435], [2.517, 0.294, 22.62], [9.54, 0.014, 20.493], [7.841, 9.39, 20.671], [7.796, 2.72, 19.471], [2.521, 4.289, 24.205], [2.551, 0.024, 20.513], [6.023, 2.822, 22.81], [0.818, 7.95, 19.425], [4.271, 5.581, 24.572], [0.769, 1.704, 23.103], [4.285, 8.39, 24.632], [7.772, 7.948, 19.19], [9.452, 3.866, 18.957], [6.024, 4.291, 24.199], [7.778, 8.39, 24.63], [6.029, 8.074, 22.809], [4.272, 7.98, 19.185], [0.808, 4.204, 20.676], [9.522, 5.55, 22.625], [2.564, 5.294, 20.442], [2.495, 6.687, 19.005], [9.532, 9.542, 24.201], [9.532, 8.072, 22.817], [4.301, 4.162, 20.572], [2.554, 1.445, 19.165], [0.768, 9.394, 20.826], [0.784, 8.387, 24.638], [1.847, 2.447, 14.951], [4.34, 2.618, 19.205], [0.729, 2.671, 19.297], [7.774, 1.706, 23.099], [6.032, 9.539, 24.2], [7.81, 6.702, 20.862], [6.081, 9.152, 18.947], [6.026, 0.298, 22.618], [7.77, 5.583, 24.577], [7.779, 6.957, 23.105], [4.275, 0.331, 24.574], [2.52, 2.818, 22.82], [9.527, 0.297, 22.614], [2.515, 5.546, 22.622], [0.767, 6.688, 20.991], [2.752, 6.73, 14.677], [4.279, 6.691, 20.906], [4.276, 9.388, 20.664], [0.773, 5.579, 24.582], [2.53, 9.54, 24.206], [7.799, 1.41, 21.008], [9.521, 2.824, 22.812], [6.37, 3.629, 15.919], [2.438, 9.157, 18.908], [5.64, 6.461, 15.021], [10.098, 6.327, 15.966], [1.507, 1.964, 12.204], [2.501, 3.898, 18.78], [10.25, 0.1, 16.586], [0.502, 8.452, 14.875], [4.155, 2.666, 17.172], [2.396, 3.464, 16.708], [0.938, 2.379, 17.281], [0.332, 2.218, 13.92], [3.98, 5.684, 14.117], [6.065, 8.014, 16.001], [6.119, 1.428, 19.023], [5.65, 2.942, 13.126], [7.623, 7.789, 16.961], [6.215, 3.908, 18.822], [0.449, 0.224, 13.804], [3.858, 4.19, 15.175], [6.013, 6.665, 18.957], [3.712, 1.564, 13.37]]}, "structure_after_r2SCAN": {"cell_angstrom": [10.5, 10.5, 30.0], "elements": "Si O Si O O O O O O Si O O Si O O O Si O O O Si O O O Si O O O O O Si O Si Si Si Si Si Si O O O O O Si Si O O O Si O O Si O Si Si O O Si O Si O O O O Si O O O O O Si O O O O Hf O O O O Hf O O Hf O Hf Hf O O O O O Hf O Hf O Hf O Hf Hf Hf O Hf O Hf O Hf O Hf O O Hf O O Hf O Hf O O O O O O Hf Hf Hf Hf O O O O Hf O O O O O O O O O Hf O O Ba O O Ba O O Ba O O Nb O Nb Nb Nb O O O O O O O Ba", "tags": "1101011001111011100000001111101011110001110010010010100110011011100100011222211212221212111121121112121222112221121122111211122112222222111122121111111111111111111111", "positions_angstrom": [[9.014, 4.431, 13.122], [8.595, 4.742, 14.624], [9.562, 9.841, 6.65], [0.218, 8.475, 12.062], [8.583, 8.67, 6.042], [10.483, 3.754, 13.048], [1.269, 6.17, 11.359], [3.155, 3.699, 8.205], [9.185, 4.072, 5.945], [2.859, 5.85, 11.477], [1.731, 0.234, 9.917], [10.075, 0.922, 11.308], [8.209, 8.026, 9.683], [2.905, 9.26, 7.937], [3.796, 9.27, 10.484], [6.127, 3.36, 10.38], [2.496, 9.386, 9.503], [1.441, 1.63, 7.64], [7.373, 2.01, 6.124], [2.531, 6.176, 7.655], [7.741, 3.559, 6.576], [5.068, 5.57, 7.934], [2.299, 7.861, 5.714], [6.284, 1.317, 8.396], [1.084, 1.418, 10.815], [1.175, 2.771, 9.894], [9.648, 7.262, 9.862], [3.217, 4.697, 12.518], [7.717, 10.393, 12.448], [8.574, 0.166, 7.666], [6.772, 9.293, 13.21], [7.752, 3.458, 8.232], [3.844, 8.72, 12.01], [6.999, 2.475, 9.328], [6.458, 3.754, 11.958], [8.566, 0.35, 11.079], [7.122, 0.737, 7.139], [2.515, 6.272, 6.037], [0.587, 4.054, 7.66], [2.616, 9.274, 12.922], [8.025, 3.442, 12.27], [3.489, 5.553, 10.037], [2.121, 0.061, 5.736], [1.067, 1.28, 6.072], [7.435, 6.532, 12.075], [4.037, 5.784, 5.56], [10.129, 0.573, 5.737], [1.556, 8.129, 9.801], [3.575, 5.255, 8.489], [0.416, 9.106, 7.161], [6.27, 5.398, 12.166], [7.108, 8.424, 6.74], [7.302, 7.752, 13.154], [5.492, 5.781, 6.374], [1.964, 9.177, 6.611], [8.511, 9.536, 10.154], [5.233, 9.352, 12.611], [1.657, 3.068, 8.377], [7.347, 8.009, 8.3], [1.004, 9.049, 13.403], [7.19, 7.266, 10.666], [6.373, 9.893, 6.581], [3.782, 7.11, 12.06], [8.893, 5.862, 12.269], [0.472, 7.484, 10.799], [0.985, 2.749, 5.362], [1.237, 5.369, 5.489], [7.902, 1.575, 10.303], [6.233, 7.219, 6.108], [6.572, 4.59, 6.048], [0.334, 4.105, 6.06], [6.621, 9.438, 14.825], [5.135, 7.722, 16.946], [3.116, 7.328, 22.688], [1.353, 2.394, 24.503], [4.865, 6.214, 22.975], [6.61, 4.808, 22.489], [1.287, 0.683, 20.817], [4.919, 0.683, 20.815], [8.369, -0.413, 24.44], [6.612, -0.67, 20.368], [4.861, 2.398, 24.501], [1.359, -0.415, 24.446], [4.858, 0.963, 22.976], [10.218, 8.46, 18.641], [1.365, 6.211, 22.981], [10.099, 4.605, 20.332], [8.357, 2.397, 24.499], [8.326, 3.461, 20.738], [10.161, 5.965, 18.771], [9.635, 1.917, 15.026], [1.906, 4.562, 16.698], [10.107, 3.547, 24.076], [9.994, 0.67, 18.863], [6.6, 4.62, 20.3], [3.103, -0.449, 22.491], [10.113, -0.714, 20.367], [8.434, 8.661, 20.548], [8.35, 2.027, 19.357], [3.107, 3.546, 24.076], [3.126, -0.677, 20.384], [6.609, 2.079, 22.681], [1.396, 7.253, 19.272], [4.857, 4.838, 24.442], [1.355, 0.961, 22.974], [4.871, 7.646, 24.503], [8.338, 7.26, 19.064], [10.014, 3.164, 18.858], [6.61, 3.548, 24.07], [8.364, 7.647, 24.501], [6.615, 7.331, 22.68], [4.845, 7.301, 19.105], [1.359, 3.479, 20.588], [10.108, 4.807, 22.495], [3.121, 4.59, 20.338], [3.106, 5.994, 18.913], [10.118, 8.799, 24.072], [10.118, 7.329, 22.688], [4.868, 3.446, 20.39], [3.131, 0.759, 19.028], [1.334, 8.661, 20.686], [1.37, 7.644, 24.508], [1.984, 2.374, 14.813], [4.889, 1.911, 19.026], [1.278, 1.961, 19.208], [8.36, 0.963, 22.97], [6.618, 8.796, 24.071], [8.362, 5.986, 20.718], [6.651, 8.456, 18.877], [6.612, -0.446, 22.489], [8.356, 4.839, 24.448], [8.365, 6.214, 22.975], [4.861, -0.413, 24.444], [3.106, 2.075, 22.691], [10.113, -0.446, 22.485], [3.101, 4.803, 22.493], [1.332, 5.969, 20.832], [2.986, 6.376, 14.776], [4.894, 5.964, 20.786], [4.849, 8.676, 20.585], [1.359, 4.836, 24.453], [3.116, 8.796, 24.076], [8.36, 0.682, 20.87], [10.107, 2.081, 22.683], [6.734, 3.589, 16.041], [3.036, 8.46, 18.809], [5.89, 6.099, 14.878], [10.592, 5.987, 15.799], [1.842, 1.71, 12.18], [2.998, 3.233, 18.702], [10.33, -0.325, 16.45], [0.737, 8.208, 14.717], [4.595, 2.153, 16.996], [2.768, 3.012, 16.689], [1.467, 1.701, 17.168], [0.47, 2.034, 13.839], [4.18, 5.323, 14.132], [6.478, 7.657, 15.802], [6.664, 0.734, 18.878], [5.571, 3.093, 13.08], [8.036, 7.345, 16.723], [6.793, 3.229, 18.668], [0.499, 0.042, 13.777], [4.087, 3.872, 15.235], [6.592, 5.952, 18.775], [3.965, 1.355, 13.594]]}, "run_times": ["melt and quench of 2 cells with the learned potential PET-MAD, 64 runs (166 atoms): 2,887 to 5,037 s each on 4 vCPUs (AMD EPYC, Intel Xeon).", "r²SCAN relaxation, 128 runs (166 atoms): 111 to 1,310 s each on 16 vCPUs (AMD EPYC, Intel Xeon).", "HSE06 single point, 4 runs (166 atoms): 377 to 458 s each on 16 vCPUs (AMD EPYC)."]}